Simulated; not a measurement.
{"series": "Ions by the loss of CO from MBr2(CO), in the gas", "what_changes": "the central atom, M", "about": "These values are gathered from the members' own records, and the series may have further members that aren't given here. A pair of members is compared in the methods that have both. The methods disagree on it if two put it in opposite orders, each by more than any stated margin, and it's otherwise too close to tell if one is within that margin. Signs are counted likewise. A percentage is null where the mean size is within the margin. Agreement between methods doesn't show that they're right.", "quantities": [{"quantity": "the threshold at 0 K of dissociative ionisation, in eV", "methods_and_checks": ["A threshold is the least energy that an electron has to bring for the parts at rest, with no barrier or resonance calculated, and a negative one means that the step gives out energy. Single points in PySCF, in a triple-zeta basis with diffuse functions (quadruple zeta for CCSD(T)), on ωB97X-D3(BJ) structures, with a shared spin–orbit shift and, unless the value is vertical, zero-point energy. A member may never have been made. Each ion has the lowest form that any start reached. Other isomers weren't searched for, and may lie lower. The check that follows covers only the members that are marked as within it. On 16 measured thresholds of dissociative ionisation (of halomethanes, three hydrides and three carbonyls), ωB97M-V is off by a mean of 0.25 eV (2.1%), which passes the limit of 3% that was set beforehand, as do its trends."], "members": [{"member": "e⁻ + MoBr2(CO) → MoBr2⁺ + CO + 2 e⁻", "ωB97M-V": 9.57, "PBE0-D3(BJ)": 9.68, "r²SCAN-D4": 9.64, "B2GP-PLYP-D3(BJ)": 9.44, "CCSD(T)": 9.45}, {"member": "e⁻ + FeBr2(CO) → FeBr2⁺ + CO + 2 e⁻", "ωB97M-V": 10.52, "PBE0-D3(BJ)": 10.27, "r²SCAN-D4": 10.0, "B2GP-PLYP-D3(BJ)": 10.37, "CCSD(T)": 10.28}, {"member": "e⁻ + RuBr2(CO) → RuBr2⁺ + CO + 2 e⁻", "note": "The methods disagree on the spin of RuBr2⁺: the sextet is lower in r²SCAN-D4, by up to 0.02 eV. The relaxed RuBr2⁺ is taken as the quartet in every method.", "ωB97M-V": 10.63, "PBE0-D3(BJ)": 10.8, "r²SCAN-D4": 10.83, "B2GP-PLYP-D3(BJ)": 10.72, "CCSD(T)": 10.65}, {"member": "e⁻ + PtBr2(CO) → PtBr2⁺ + CO + 2 e⁻", "note": "The methods disagree on the spin of PtBr2⁺: the quartet is lower in PBE0-D3(BJ) and r²SCAN-D4, by up to 0.10 eV. The relaxed PtBr2⁺ is taken as the doublet in every method.", "ωB97M-V": 11.64, "PBE0-D3(BJ)": 11.8, "r²SCAN-D4": 11.84, "B2GP-PLYP-D3(BJ)": 11.75, "CCSD(T)": 11.66}], "agreement": {"margin": 0.05, "all methods": {"on_each_member's_sign": {"agree": 4, "disagree": 0}, "on_each_pair's_order": {"agree": 6, "disagree": 0}}, "PBE0-D3(BJ) against ωB97M-V": {"on_each_member's_sign": {"agree": 4, "disagree": 0}, "on_each_pair's_order": {"agree": 6, "disagree": 0}, "mean_difference": 0.0475, "mean_absolute_difference_as_percent_of_the_mean_size": 1.6, "mean_absolute_difference_in_changes_between_members_as_percent_of_their_mean_size": 20.7}, "r²SCAN-D4 against ωB97M-V": {"on_each_member's_sign": {"agree": 4, "disagree": 0}, "on_each_pair's_order": {"agree": 6, "disagree": 0}, "mean_difference": -0.0125, "mean_absolute_difference_as_percent_of_the_mean_size": 2.3, "mean_absolute_difference_in_changes_between_members_as_percent_of_their_mean_size": 36.2}, "B2GP-PLYP-D3(BJ) against ωB97M-V": {"on_each_member's_sign": {"agree": 4, "disagree": 0}, "on_each_pair's_order": {"agree": 6, "disagree": 0}, "mean_difference": -0.02, "mean_absolute_difference_as_percent_of_the_mean_size": 1.1, "mean_absolute_difference_in_changes_between_members_as_percent_of_their_mean_size": 15.8}, "CCSD(T) against ωB97M-V": {"on_each_member's_sign": {"agree": 4, "disagree": 0}, "on_each_pair's_order": {"agree": 6, "disagree": 0}, "mean_difference": -0.08, "mean_absolute_difference_as_percent_of_the_mean_size": 0.9, "mean_absolute_difference_in_changes_between_members_as_percent_of_their_mean_size": 14.6}}}, {"quantity": "the threshold at 0 K of dissociative attachment, with the electron on what remains, in eV", "methods_and_checks": ["A threshold is the least energy that an electron has to bring for the parts at rest, with no barrier or resonance calculated, and a negative one means that the step gives out energy. Single points in PySCF, in a triple-zeta basis with diffuse functions (quadruple zeta for CCSD(T)), on ωB97X-D3(BJ) structures, with a shared spin–orbit shift and, unless the value is vertical, zero-point energy. A member may never have been made. Each ion has the lowest form that any start reached. Other isomers weren't searched for, and may lie lower. Thresholds of attachment aren't checked against measurements."], "members": [{"member": "e⁻ + MoBr2(CO) → MoBr2⁻ + CO", "ωB97M-V": -1.56, "PBE0-D3(BJ)": -1.34, "r²SCAN-D4": -1.2, "B2GP-PLYP-D3(BJ)": -1.44, "CCSD(T)": -1.65}, {"member": "e⁻ + FeBr2(CO) → FeBr2⁻ + CO", "note": "In the reference determinant of B2GP-PLYP-D3(BJ), FeBr2⁻ is a mixture of spins (⟨S²⟩ is 4.11, against 3.75 for a pure quartet), which makes B2GP-PLYP-D3(BJ) less sure.", "ωB97M-V": -1.78, "PBE0-D3(BJ)": -1.43, "r²SCAN-D4": -1.38, "B2GP-PLYP-D3(BJ)": -1.59, "CCSD(T)": -1.55}, {"member": "e⁻ + RuBr2(CO) → RuBr2⁻ + CO", "ωB97M-V": -1.68, "PBE0-D3(BJ)": -1.06, "r²SCAN-D4": -0.78, "B2GP-PLYP-D3(BJ)": -1.29, "CCSD(T)": -1.49}, {"member": "e⁻ + PtBr2(CO) → PtBr2⁻ + CO", "ωB97M-V": -2.14, "PBE0-D3(BJ)": -1.64, "r²SCAN-D4": -1.43, "B2GP-PLYP-D3(BJ)": -1.7, "CCSD(T)": -2.01}], "agreement": {"margin": 0.05, "all methods": {"on_each_member's_sign": {"agree": 4, "disagree": 0}, "on_each_pair's_order": {"agree": 3, "disagree": 2, "too_close_to_tell": 1}}, "PBE0-D3(BJ) against ωB97M-V": {"on_each_member's_sign": {"agree": 4, "disagree": 0}, "on_each_pair's_order": {"agree": 5, "disagree": 1}, "mean_difference": 0.423, "mean_absolute_difference_as_percent_of_the_mean_size": 23.6, "mean_absolute_difference_in_changes_between_members_as_percent_of_their_mean_size": 73.4}, "r²SCAN-D4 against ωB97M-V": {"on_each_member's_sign": {"agree": 4, "disagree": 0}, "on_each_pair's_order": {"agree": 4, "disagree": 1, "too_close_to_tell": 1}, "mean_difference": 0.593, "mean_absolute_difference_as_percent_of_the_mean_size": 33.1, "mean_absolute_difference_in_changes_between_members_as_percent_of_their_mean_size": 104.9}, "B2GP-PLYP-D3(BJ) against ωB97M-V": {"on_each_member's_sign": {"agree": 4, "disagree": 0}, "on_each_pair's_order": {"agree": 5, "disagree": 1}, "mean_difference": 0.285, "mean_absolute_difference_as_percent_of_the_mean_size": 15.9, "mean_absolute_difference_in_changes_between_members_as_percent_of_their_mean_size": 63.0}, "CCSD(T) against ωB97M-V": {"on_each_member's_sign": {"agree": 4, "disagree": 0}, "on_each_pair's_order": {"agree": 4, "disagree": 2}, "mean_difference": 0.115, "mean_absolute_difference_as_percent_of_the_mean_size": 8.9, "mean_absolute_difference_in_changes_between_members_as_percent_of_their_mean_size": 55.4}}}]}